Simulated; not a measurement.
{"material": "amorphous SiO₂/largely crystalline HfO₂ with an oxide layer of 75% Ti and 25% In", "family": "dipole layers between amorphous silica and largely crystalline hafnia", "design": {"dopant": "In", "codopant": "Ti", "share": 75}, "added_cations_1e14_per_cm2": {"In": 1.81, "Ti": 5.44}, "method": "Learned potentials made this structure. NEP89 quenched the two films, and PET-MAD relaxed them, and then, with every mass set to 25 u, melted the middle of the stack at 5000 K, held it at 3200 K for 4.5 ps, cooled it to 1400 K in 9 ps and then to 100 K, and relaxed it. r²SCAN at 500 eV (PAW, Γ point, dipole correction) then relaxed it for up to 12 steps, towards 0.12 eV/Å. Atoms tagged 0 stayed where the potentials put them, and those tagged 2 moved as one body. The undoped stacks' and crystalline oxides' values were calculated beforehand in the DFT code, with the same PAW files. A threshold shift is the vacuum step of a blank, which is the same stack with a layer of HfO₂, less this stack's.", "check_against_measurements": "This method missed its check: for six elements, differences between mean shifts were 0.32 V off, where 0.25 was allowed and predicting no change gives 0.44. That supports a large change's direction, and not its size. The other quantities are unchecked. No measured shift was compared for In. Measured with Ti alone, in other stacks: about +0.25 V for 1 nm of its oxide (Maeng et al., Applied Physics Letters 96, 082905, 2010).", "limits": "There is no silicon channel, gate metal or fixed charge, and the layer was put at the interface by hand. The potentials have no explicit long-range electrostatics. PET-MAD's energies favour large dipoles more than r²SCAN's do, so it probably exaggerates differences between layers. The slab's free faces can set its gap. The melt's height is fixed by an assumed volume for each oxide, which the added thickness mostly repeats.", "note": "This is one small glass. Its step scatters from glass to glass by 0.6 to 1.2 V, depending on the layer, so only the mean of many is a prediction. A state's shares are as the DFT code divides it among the atoms, and another division would give other shares.", "zero_of_the_shifts": "The blank only adds HfO₂ to HfO₂, which should shift nothing, yet its vacuum step lies 0.26 ± 0.05 V from that of the stack with no layer, for an unknown cause. So the zero of these shifts is unsure by about that much, and those from the blank were mostly more negative than the measured ones. This layer's mean shift is negative from the blank and positive from the stack with no layer, so the calculation doesn't show which way it moves a threshold.", "threshold_shift_of_all_cells_V": {"mean": -0.133, "standard_error": 0.06, "cells": 127, "mean_from_the_stack_with_no_layer": 0.128}, "r2SCAN": {"vacuum_step_hafnia_less_silica_eV": -2.462, "slab_gap_eV": 2.478, "highest_filled_state_shares": {"O": 0.95, "Si": 0.03, "Hf": 0.0, "Ti": 0.01, "In": 0.02}, "lowest_empty_state_shares": {"O": 0.19, "Si": 0.01, "Hf": 0.03, "Ti": 0.78, "In": 0.0}, "threshold_shift_V": 0.912, "largest_force_left_eV_per_angstrom": 0.189, "dopants": {"In": {"effective_coordination_number": 4.08, "oxygen_bond_angstrom": 2.08, "share_of_its_oxygens_on_Si": 0.56, "share_of_its_oxygens_on_Hf": 0.22}, "Ti": {"effective_coordination_number": 4.28, "oxygen_bond_angstrom": 1.867, "share_of_its_oxygens_on_Si": 0.38, "share_of_its_oxygens_on_Hf": 0.5}}, "Si_O_Si_bridges": 41, "oxygens_on_one_Si": 14, "O_O_bonds": 0}, "structure_from_the_learned_potentials": {"cell_angstrom": [10.5, 10.5, 29.0], "elements": "O O Si O O O O O O O Si O O O Si Si O O Si Si O O Si Si O O Si O Si Si O Si Si Si Si Si O Si Si O Si O Si O O O O O Si O O O O O O Si O O O O O O O Si O O Si O O O O O Hf O O Hf O O O O O Hf Hf Hf O Hf O O O O Hf O O O Hf O O Hf Hf O O O O O O O Hf O O O Hf Hf Hf O O O O O O O O Hf O O O Hf Hf Hf O Hf O Hf O O Hf O O O O Hf Hf Hf O O O O O Ti O O O O O Ti O In Ti O Ti Ti O O In O Ti O O", "tags": "01011101001011010000100101111100011100000000010100001111011111011111100021121221221111222221221111221121121221112112212122112112122221121122122111111111111111111111111", "positions_angstrom": [[8.918, 8.432, 8.412], [3.283, 0.379, 12.487], [9.775, 1.052, 7.178], [7.739, 10.027, 10.177], [9.776, 8.506, 10.878], [5.511, 0.527, 11.105], [4.837, 8.443, 8.01], [8.403, 6.94, 16.254], [6.283, 1.078, 8.626], [0.777, 1.049, 6.591], [4.913, 7.355, 12.999], [5.702, 6.305, 5.582], [0.331, 0.784, 11.288], [5.025, 6.735, 10.033], [7.134, 6.383, 6.454], [10.168, 0.869, 12.752], [3.78, 4.45, 5.327], [2.109, 9.531, 5.466], [1.842, 8.138, 6.308], [5.511, 2.351, 7.98], [9.185, 7.479, 13.371], [2.535, 3.349, 7.281], [4.111, 5.93, 5.978], [7.885, 3.801, 10.43], [6.579, 3.515, 7.758], [9.438, 9.956, 13.057], [0.423, 1.651, 9.922], [3.152, 2.895, 14.847], [10.045, 8.543, 12.461], [8.47, 8.593, 9.943], [4.159, 5.885, 7.601], [8.142, 3.76, 7.48], [2.794, 3.078, 8.85], [10.212, 3.696, 16.901], [1.19, 4.222, 10.996], [8.705, 3.494, 13.326], [8.94, 2.442, 6.879], [2.239, 0.499, 6.164], [9.228, 8.556, 6.822], [8.087, 7.658, 6.052], [5.133, 6.892, 8.445], [8.111, 5.044, 6.455], [3.501, 2.99, 6.016], [4.367, 2.756, 9.049], [4.866, 2.257, 6.506], [0.068, 3.164, 10.401], [2.849, 6.98, 5.659], [6.612, 4.806, 10.415], [3.508, 9.333, 8.34], [3.264, 0.193, 7.446], [6.653, 6.576, 7.996], [2.259, 8.384, 7.877], [7.55, 7.357, 10.371], [1.104, 8.485, 12.802], [0.689, 5.702, 11.291], [4.21, 10.09, 11.429], [0.204, 7.961, 6.364], [2.35, 4.271, 9.83], [7.499, 2.221, 10.54], [6.246, 6.598, 12.437], [4.734, 8.741, 12.166], [4.539, 10.299, 15.69], [8.663, 4.085, 8.99], [6.772, 0.817, 10.154], [3.542, 9.703, 9.942], [8.486, 4.209, 11.892], [6.4, 6.344, 10.851], [1.915, 1.764, 9.305], [9.002, 1.941, 12.977], [9.102, 10.183, 6.569], [2.8, 1.732, 5.234], [9.939, 0.973, 8.798], [10.388, 7.957, 23.34], [5.168, 10.351, 20.075], [8.646, 2.534, 19.922], [6.888, 2.709, 23.342], [1.665, 5.1, 20.096], [1.641, 4.003, 23.714], [3.388, 1.234, 21.953], [5.98, 8.065, 17.528], [10.386, 9.209, 21.756], [3.388, 2.708, 23.34], [5.139, 1.187, 18.153], [10.326, 8.937, 19.6], [10.397, 10.407, 18.198], [8.794, 6.271, 18.025], [8.638, 1.564, 23.766], [3.388, 6.485, 21.954], [6.889, 6.484, 21.954], [8.636, 9.252, 23.714], [8.638, 5.372, 22.241], [8.593, 10.28, 20.043], [10.389, 6.486, 21.95], [1.637, 1.562, 23.764], [1.706, 1.036, 18.352], [8.785, 5.08, 20.016], [1.728, 3.578, 12.408], [10.383, 3.679, 19.776], [3.388, 7.958, 23.341], [5.138, 1.562, 23.766], [5.156, 7.753, 19.895], [9.053, 1.176, 16.299], [10.388, 1.235, 21.954], [3.324, 2.467, 17.839], [6.896, 5.42, 18.318], [5.139, 6.812, 23.766], [5.058, 6.412, 18.338], [6.887, 9.208, 21.758], [10.387, 3.959, 21.76], [6.847, 0.025, 18.075], [6.766, 9.042, 19.536], [8.61, 1.124, 18.34], [6.889, 7.957, 23.341], [1.633, 10.322, 20.061], [8.704, 4.226, 16.674], [5.134, 4.003, 23.715], [8.635, 4.004, 23.716], [5.055, 5.084, 20.055], [6.888, 1.235, 21.954], [7.119, 2.625, 17.93], [8.64, 6.812, 23.766], [5.138, 0.122, 22.241], [8.416, 7.828, 19.331], [1.677, 2.562, 19.8], [3.388, 3.958, 21.756], [3.41, 3.712, 19.624], [6.964, 3.83, 19.63], [1.637, 0.122, 22.239], [5.174, 2.583, 19.63], [5.138, 5.372, 22.242], [5.137, 9.252, 23.714], [8.637, 0.123, 22.241], [6.888, 3.957, 21.758], [3.464, 10.474, 18.282], [3.416, 8.99, 19.675], [1.636, 9.253, 23.712], [10.312, 2.485, 18.054], [0.046, 7.471, 18.112], [3.388, 9.207, 21.757], [10.388, 2.708, 23.342], [1.708, 6.443, 18.545], [1.637, 5.372, 22.242], [1.637, 6.812, 23.766], [3.306, 7.579, 18.093], [10.198, 9.067, 15.615], [5.109, 7.705, 14.596], [3.372, 5.014, 17.979], [0.004, 0.32, 15.676], [1.644, 7.832, 19.993], [1.749, 5.537, 14.575], [0.74, 1.047, 14.003], [9.977, 4.141, 14.04], [7.302, 9.303, 15.126], [1.327, 3.914, 14.195], [7.425, 3.507, 14.409], [3.036, 0.74, 14.463], [8.735, 8.185, 14.989], [5.409, 4.756, 16.198], [6.858, 3.605, 16.118], [5.678, 8.909, 15.791], [0.12, 4.945, 18.001], [0.95, 3.344, 16.021], [1.793, 6.608, 12.743], [1.698, 0.612, 16.334], [3.936, 3.529, 16.316], [3.743, 6.325, 12.778], [5.351, 2.311, 16.316]]}, "structure_after_r2SCAN": {"cell_angstrom": [10.5, 10.5, 29.0], "elements": "O O Si O O O O O O O Si O O O Si Si O O Si Si O O Si Si O O Si O Si Si O Si Si Si Si Si O Si Si O Si O Si O O O O O Si O O O O O O Si O O O O O O O Si O O Si O O O O O Hf O O Hf O O O O O Hf Hf Hf O Hf O O O O Hf O O O Hf O O Hf Hf O O O O O O O Hf O O O Hf Hf Hf O O O O O O O O Hf O O O Hf Hf Hf O Hf O Hf O O Hf O O O O Hf Hf Hf O O O O O Ti O O O O O Ti O In Ti O Ti Ti O O In O Ti O O", "tags": "01011101001011010000100101111100011100000000010100001111011111011111100021121221221111222221221111221121121221112112212122112112122221121122122111111111111111111111111", "positions_angstrom": [[8.918, 8.432, 8.412], [3.262, 0.283, 12.412], [9.775, 1.052, 7.178], [7.761, 10.038, 10.185], [9.845, 8.616, 10.862], [5.528, 0.507, 11.101], [4.837, 8.443, 8.01], [8.402, 6.245, 15.995], [6.283, 1.078, 8.626], [0.777, 1.049, 6.591], [4.867, 7.288, 12.886], [5.702, 6.305, 5.582], [0.328, 0.731, 11.219], [5.088, 6.754, 10.039], [7.134, 6.383, 6.454], [10.224, 0.864, 12.682], [3.78, 4.45, 5.327], [2.109, 9.531, 5.466], [1.842, 8.138, 6.308], [5.511, 2.351, 7.98], [9.29, 7.284, 13.124], [2.535, 3.349, 7.281], [4.111, 5.93, 5.978], [7.909, 3.79, 10.426], [6.579, 3.515, 7.758], [9.694, 9.879, 13.193], [0.437, 1.64, 9.885], [3.269, 2.664, 14.52], [10.174, 8.456, 12.415], [8.509, 8.618, 9.944], [4.159, 5.885, 7.601], [8.142, 3.76, 7.48], [2.794, 3.078, 8.85], [10.382, 3.196, 16.652], [1.168, 4.22, 10.91], [8.738, 3.373, 13.276], [8.94, 2.442, 6.879], [2.239, 0.499, 6.164], [9.228, 8.556, 6.822], [8.087, 7.658, 6.052], [5.133, 6.892, 8.445], [8.111, 5.044, 6.455], [3.501, 2.99, 6.016], [4.367, 2.756, 9.049], [4.866, 2.257, 6.506], [0.052, 3.144, 10.36], [2.849, 6.98, 5.659], [6.654, 4.809, 10.447], [3.508, 9.333, 8.34], [3.264, 0.193, 7.446], [6.653, 6.576, 7.996], [2.259, 8.384, 7.877], [7.635, 7.362, 10.42], [1.215, 8.36, 12.82], [0.644, 5.667, 11.3], [4.244, 10.044, 11.376], [0.204, 7.961, 6.364], [2.314, 4.312, 9.754], [7.496, 2.221, 10.541], [6.265, 6.582, 12.444], [4.787, 8.715, 12.129], [4.826, 10.219, 15.699], [8.663, 4.085, 8.99], [6.781, 0.819, 10.143], [3.545, 9.688, 9.929], [8.559, 4.157, 11.884], [6.459, 6.352, 10.847], [1.94, 1.759, 9.32], [8.946, 1.803, 12.899], [9.102, 10.183, 6.569], [2.8, 1.732, 5.234], [9.939, 0.973, 8.798], [10.487, 7.342, 23.028], [5.256, 9.709, 19.846], [8.735, 1.943, 19.578], [6.986, 2.094, 23.03], [1.758, 4.513, 19.824], [1.74, 3.388, 23.402], [3.487, 0.619, 21.64], [6.072, 7.552, 17.255], [10.485, 8.594, 21.444], [3.487, 2.093, 23.028], [5.262, 0.773, 17.487], [10.415, 8.38, 19.295], [10.494, 9.86, 17.936], [8.922, 5.678, 17.798], [8.737, 0.949, 23.454], [3.487, 5.87, 21.642], [6.988, 5.869, 21.642], [8.735, 8.638, 23.402], [8.737, 4.757, 21.929], [8.675, 9.707, 19.726], [10.488, 5.872, 21.638], [1.736, 0.947, 23.452], [1.811, 0.455, 18.015], [8.852, 4.49, 19.708], [1.779, 3.502, 12.252], [10.49, 3.079, 19.474], [3.487, 7.343, 23.029], [5.236, 0.947, 23.454], [5.267, 7.161, 19.577], [9.175, 0.572, 15.968], [10.486, 0.62, 21.641], [3.39, 1.961, 17.43], [6.98, 4.716, 17.892], [5.237, 6.197, 23.454], [5.126, 5.84, 17.978], [6.986, 8.593, 21.445], [10.486, 3.344, 21.448], [6.907, -0.508, 17.744], [6.821, 8.491, 19.228], [8.701, 0.545, 18.007], [6.988, 7.342, 23.029], [1.726, 9.743, 19.748], [8.862, 3.684, 16.506], [5.233, 3.388, 23.402], [8.733, 3.389, 23.404], [5.169, 4.502, 19.719], [6.987, 0.62, 21.642], [7.193, 2.047, 17.556], [8.739, 6.197, 23.454], [5.237, -0.493, 21.929], [8.477, 7.248, 19.032], [1.779, 1.968, 19.476], [3.486, 3.343, 21.444], [3.512, 3.105, 19.316], [7.02, 3.188, 19.312], [1.736, -0.493, 21.927], [5.255, 2.01, 19.234], [5.236, 4.757, 21.93], [5.236, 8.637, 23.402], [8.735, -0.492, 21.929], [6.986, 3.342, 21.446], [3.59, 9.984, 18.015], [3.552, 8.455, 19.363], [1.735, 8.638, 23.4], [10.429, 1.915, 17.715], [0.124, 6.912, 17.828], [3.487, 8.592, 21.445], [10.487, 2.093, 23.03], [1.799, 5.909, 18.296], [1.736, 4.758, 21.93], [1.736, 6.197, 23.454], [3.402, 7.032, 17.797], [10.155, 8.467, 15.466], [4.887, 7.594, 14.512], [3.388, 4.478, 17.74], [0.008, -0.266, 15.202], [1.741, 7.272, 19.719], [1.886, 5.232, 14.545], [0.816, 1.106, 13.867], [10.066, 3.875, 14.028], [7.355, 8.775, 14.921], [1.436, 3.615, 14.046], [7.443, 3.472, 14.318], [3.061, 0.525, 14.367], [8.73, 7.58, 14.834], [5.297, 4.664, 16.04], [6.893, 3.523, 16.032], [5.764, 8.591, 15.688], [0.243, 4.403, 17.799], [1.237, 2.999, 15.89], [1.788, 6.42, 12.808], [1.738, 0.011, 15.967], [3.888, 3.323, 16.06], [3.733, 6.258, 12.541], [5.425, 2.255, 15.994]]}, "run_times": ["melt and quench of 2 cells with the learned potential PET-MAD, 64 runs (167 atoms): 2,274 to 6,223 s each on 4 vCPUs (AMD EPYC, Intel Xeon).", "r²SCAN relaxation, 128 runs (167 atoms): 106 to 886 s each on 16 vCPUs (AMD EPYC, Intel Xeon).", "HSE06 single point, 4 runs (167 atoms): 436 to 831 s each on 16 vCPUs (AMD EPYC, Intel Xeon)."]}